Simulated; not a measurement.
{"formula": "Sc6CuP2", "space_group": "P-62m", "property": "Bader charges", "method": {"name": "r²SCAN, with Bader's analysis of the density", "program": "our DFT code", "known_error": "In our tests on over 100 crystals, our DFT code's and VASP's mean charges of an element differed by 0.01 e in the median, and by about 0.3 e at most, in perchlorates, where our DFT code's match a calculation with all the electrons."}, "notes": ["A Bader charge is not an oxidation state: in a salt it's usually smaller, and in an alloy it also counts how the atoms share the space.", "Our own script averages the atoms' charges, and gives any maximum of the density on a bond between two like atoms of a non-metal or metalloid to those atoms.", "Electrons between the atoms, as in an electride, count as an atom's unless the density has a maximum there.", "The remaining notes are on the crystal's structure and ground state.", "r²SCAN can give a metal moments that are too large, or that the real one lacks, and can choose the wrong order."], "values": {"mean_charges_e": {"Sc": 1.25, "Cu": -2.94, "P": -2.28}, "mean_basin_volumes_Å3": {"Sc": 13.6, "Cu": 31.4, "P": 30.1}}, "structure": {"cell": {"a": 7.216, "c": 3.835}, "sites": [["Sc", "3f", 0.414, 0, 0], ["Sc", "3g", 0.7466, 0, 0.5], ["Cu", "1a", 0, 0, 0], ["P", "2d", "1/3", "2/3", 0.5]], "relaxed_in": "r²SCAN", "starting_structure": "a calculated one from the Alexandria database"}, "ground_state": {"method": "r²SCAN", "program": "our DFT code", "energy_above_hull_meV_per_atom": 59, "magnetic_order": "ferromagnetic"}, "run_times": {"this_property": ["Our DFT code, r²SCAN single point with Bader charges (9 atoms, 637 k-points, spin-polarised): 96 s on 4 vCPUs (AMD EPYC)."]}}